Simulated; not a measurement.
{"formula": "Cs3K2PuF9", "space_group": "P-3m1", "property": "magnetic ground state among collinear orders", "method": {"name": "r²SCAN+U (U = 1 eV on Pu)", "program": "dft", "known_error": "Our tests don't give its error for the magnetic order of a compound of Np or Pu, and it can choose the wrong order, or give one to a crystal that really has none."}, "notes": ["The moments are spins alone, and a site's is that within a sphere whose radius is about 0.4 of its atom's shortest bond.", "The values with spin–orbit coupling rest on a further run, with no atom moved and the spins started along c. All the others leave it out. A small change in an actinide's spin doesn't show that the coupling matters little.", "The moments on plutonium are the spins alone, without the orbital moment, which opposes the spin and is usually as large or larger. The real moments on plutonium, and their order, may be quite different, or they may vanish."], "caution": "Some of these results are doubtful; see the notes after them.", "structure": {"cell": {"a": 6.782, "c": 8.653}, "sites": [["Cs", "1a", 0, 0, 0], ["Cs", "2d", "1/3", "2/3", 0.2415], ["K", "2d", "1/3", "2/3", 0.8172], ["Pu", "1b", 0, 0, 0.5], ["F", "3e", 0.5, 0, 0], ["F", "6i", 0.1444, 0.8556, 0.6544]], "relaxed_in": "r²SCAN+U (U = 1 eV on Pu)", "starting_structure": "a calculated one from the Alexandria database"}, "values": {"magnetic_order": "ferromagnetic", "kind_of_order_is_decided_in_this_method": false, "net_moment_μB_per_formula_unit": 4.0, "magnetisation_T": 0.14, "site_moments_μB": {"Pu": 3.5}, "with_spin_orbit": {"sizes_of_spin_moments_μB": {"Pu": 3.34}, "net_spin_moment_μB_per_formula_unit": 3.84}, "without_it_on_the_same_k_points": {"sizes_of_spin_moments_μB": {"Pu": 3.5}, "net_spin_moment_μB_per_formula_unit": 4.0}, "list_of_orders": [{"order": "spins opposed in none of the Pu–Pu pairs at 6.78 Å and all at 8.65 Å", "energy_meV_per_magnetic_atom": 0.0}, {"order": "parallel spins", "energy_meV_per_magnetic_atom": 0}, {"order": "spins opposed in 2/3 of the Pu–Pu pairs at 6.78 Å and all at 8.65 Å", "energy_meV_per_magnetic_atom": 0.0}, {"order": "spins opposed in 2/3 of the Pu–Pu pairs at 6.78 Å and none at 8.65 Å", "energy_meV_per_magnetic_atom": 0.1}]}, "ground_state": {"method": "r²SCAN+U", "program": "dft", "energy_above_hull_meV_per_atom": 39}, "notes_on_the_results": {"notes": ["By their coarse meshes of k-points, the list's energies can be several meV off.", "The lowest orders that were compared lie within 1 meV per magnetic atom of each other, so in this method the crystal would order only below about 10 K, if at all, unless other pairs of spins couple more strongly.", "The magnetic order is undecided, since the lowest states are too close to rank with confidence. One of them has opposed spins and no net moment, and the values are for another.", "This is the lowest state found from four collinear starts. The list's distances and energies, per Pu, are from rougher runs with fewer k-points, on the structure relaxed from parallel spins. With the full k-points, and relaxed only where that promised a gain, the best other state lies within 0.1 meV per Pu of it.", "The electrons with a U may settle in several states, and this is the lowest that a search found in this cell."]}}